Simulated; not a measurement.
{"material": "amorphous In₅₉Sn₃₁Al₁₀ oxide", "family": "amorphous oxide semiconductors", "design": {"base": "In", "second": "Sn", "second_percent": 31, "third": "Al", "third_percent": 10, "fourth": null, "fourth_percent": 0}, "nominal_atomic_percent": {"Al": 3.77, "In": 22.22, "O": 62.34, "Sn": 11.68}, "method": "One cell of this glass, which learned potentials quenched from the melt and DFT then relaxed. One cell's values scatter about the glass's. Springs kept the hot anions from pairing. So fast a quench leaves more disorder than a real glass has, and the composition may really crystallise or unmix. VASP then calculated the cells in r²SCAN+rVV10 at one k-point, without spin. A cell counts as relaxed if no force is over 0.15 eV/Å. A learned potential proposes how the ions follow a strain or a field, and directions in which it slides are pinned. That can leave one cell's modulus a fifth too high. The moduli are Voigt's averages, an upper bound. Neighbours are counted within 1.32 times the cation's usual distance to its three nearest anions, and their means are over the cations. The mean bond length averages each kind of bond's median. The formation energy is from the elements' crystals and molecules, whose runs had their own cutoff and k-meshes, with no correction. The electrons' responses are plain r²SCAN's. ε∞ is from our DFT code, by perturbation theory on a 3×3×3 mesh, with the cells as VASP had relaxed them. The ions' part of κ is VASP's, with Born charges from a finite field at one k-point. The spectrum is VASP's, of independent electrons on a 3×3×3 mesh, with the empty bands raised by HSE06's shift. Tauc's line is fitted where α is 30,000 to 200,000 per cm, and no gap is given where it ends well below the cells' lowest transitions. The index is at 633 nm, from our DFT code's ε∞, with that spectrum's dispersion.", "check_against_measurements": {"summary": "Against measurements on dense films and bulk glasses of oxides and oxynitrides, this method's mean error, and its root-mean-square error in a change, were: density 1% low and 5% (45 cases); Young's modulus 18% low and 21% (29 cases); index 1% high and 3% (34 cases); dielectric constant κ 3% low and 37% (76 cases); Tauc gap 13% low and 23% (31 cases, and 1 with no value). Over amorphous materials of all sorts, they were 1% high and 2% for 50 bond lengths, and 1% high and 13% for 53 coordination numbers. No formation energy or thermal conductivity was compared. Those cases had ε∞ from VASP's finite field at one k-point, so the index and κ with our DFT code's ε∞ haven't been compared with measurements.", "properties": {"density": {"bar": "met", "least_change_taken_as_resolved": "12%"}, "Young's modulus": {"bar": "missed, with an error in a change of 21% (23% among films), against a bar of 11% and 64% for predicting no change", "least_change_taken_as_resolved": "26%"}, "refractive index": {"bar": "missed, with an error in a change of 4.1% among films, against a bar of 3.5% and 19% for predicting no change", "least_change_taken_as_resolved": "7%"}, "dielectric constant κ": {"bar": "missed, with an error in a change of 37% (45% among films), against a bar of 15% and 90% for predicting no change", "least_change_taken_as_resolved": "57%"}, "mean bond length": {"bar": "missed, with an error in a change of 2.7% among films, against a bar of 2% and 22% for predicting no change", "least_change_taken_as_resolved": "4%"}, "mean coordination number": {"bar": "missed, with an error in a change of 13% (15% among films), against a bar of 10% and 69% for predicting no change", "least_change_taken_as_resolved": "17%"}}}, "atoms_in_the_cell": {"Al": 4, "In": 22, "O": 63, "Sn": 12}, "density_g_per_cm3": 6.362, "youngs_modulus_gpa": 115.931, "mean_coordination": 5.526, "mean_bond_length_angstrom": 2.1, "formation_energy_ev_per_atom": -1.907, "static_dielectric_constant": 14.173, "refractive_index": 2.101, "bulk_modulus_gpa": 104.845, "shear_modulus_gpa": 44.056, "electronic_dielectric_constant": 4.183, "hse06_gap_between_levels_at_gamma_ev": 2.388, "failures": [], "structure_from_the_learned_potential": {"cubic_cell_side_angstrom": 11.002, "positions_angstrom": {"Al": [[9.765, 2.549, 3.958], [8.808, 4.603, 8.613], [7.566, 9.944, 8.017], [2.761, 9.555, 2.209]], "In": [[9.404, 1.531, 9.447], [1.077, 7.829, 4.464], [2.11, 6.621, 7.197], [8.7, 7.288, 10.27], [9.244, 9.538, 4.937], [6.247, 3.365, 3.046], [0.428, 0.735, 1.389], [2.539, 3.934, 4.716], [8.002, 0.547, 1.663], [1.572, 1.035, 4.545], [0.944, 10.384, 7.637], [0.52, 4.897, 9.902], [9.178, 5.63, 5.024], [1.651, 8.725, 10.239], [0.606, 2.921, 7.4], [4.299, 0.891, 1.959], [2.978, 1.386, 9.695], [5.239, 9.986, 10.496], [8.885, 3.632, 0.903], [6.165, 5.274, 0.046], [6.469, 8.397, 2.029], [3.774, 4.217, 8.343]], "O": [[7.161, 4.613, 1.708], [2.656, 8.206, 5.886], [10.725, 9.351, 6.351], [7.699, 10.229, 6.27], [1.766, 10.721, 9.507], [1.61, 3.411, 2.711], [3.362, 5.121, 6.251], [1.329, 9.5, 1.206], [4.871, 1.012, 10.782], [1.422, 4.846, 8.075], [3.622, 6.251, 8.737], [10.349, 2.077, 0.22], [5.088, 6.93, 4.193], [2.27, 0.157, 6.293], [10.874, 9.347, 3.584], [4.244, 9.826, 1.364], [0.229, 6.563, 6.013], [8.224, 4.996, 10.272], [10.756, 1.073, 7.935], [6.873, 9.998, 0.771], [3.743, 8.67, 9.802], [2.951, 8.15, 3.21], [9.846, 6.193, 8.751], [2.351, 3.556, 10.164], [2.004, 5.838, 3.903], [10.786, 7.777, 10.911], [0.78, 2.926, 5.376], [3.474, 2.084, 4.808], [10.805, 6.956, 2.874], [7.644, 2.031, 0.065], [8.604, 4.817, 6.862], [4.468, 4.556, 3.777], [6.506, 6.982, 9.875], [8.774, 7.541, 5.652], [8.535, 2.415, 2.637], [10.216, 3.538, 8.912], [0.978, 8.152, 8.302], [7.037, 4.558, 4.749], [4.865, 10.467, 5.817], [8.421, 7.746, 1.37], [6.072, 1.211, 3.047], [5.845, 9.334, 3.811], [7.736, 2.975, 8.415], [9.774, 10.47, 1.101], [10.902, 1.286, 3.378], [4.575, 2.989, 1.666], [2.709, 0.002, 3.161], [5.985, 9.398, 8.588], [2.734, 2.43, 7.746], [2.369, 1.434, 0.819], [2.51, 5.523, 1.298], [5.207, 6.79, 1.411], [5.328, 7.351, 6.651], [5.681, 4.222, 7.073], [10.697, 4.827, 0.766], [4.844, 1.207, 8.338], [8.169, 10.63, 3.6], [10.085, 4.359, 3.678], [5.245, 3.764, 9.875], [8.772, 8.708, 8.544], [7.676, 0.409, 8.99], [8.879, 2.295, 5.436], [6.071, 1.761, 5.811]], "Sn": [[3.776, 6.282, 2.746], [5.064, 7.61, 8.651], [4.058, 1.219, 6.507], [10.082, 7.67, 7.35], [6.298, 1.992, 9.57], [0.597, 5.186, 2.507], [10.315, 8.607, 1.708], [2.78, 3.47, 1.086], [7.4, 3.199, 6.387], [4.474, 8.608, 5.152], [6.569, 0.076, 4.749], [5.292, 5.469, 5.565]]}}, "structure_relaxed_by_dft": {"cubic_cell_side_angstrom": 10.976, "positions_angstrom": {"Al": [[9.741, 2.539, 3.958], [8.789, 4.58, 8.602], [7.554, 9.935, 7.993], [2.773, 9.516, 2.202]], "In": [[9.386, 1.526, 9.439], [1.073, 7.823, 4.468], [2.105, 6.608, 7.182], [8.673, 7.27, 10.253], [9.233, 9.528, 4.91], [6.244, 3.356, 3.034], [0.438, 0.715, 1.39], [2.529, 3.919, 4.712], [8.008, 0.549, 1.642], [1.555, 1.012, 4.534], [0.945, 10.347, 7.623], [0.502, 4.96, 9.877], [9.152, 5.627, 5.002], [1.662, 8.684, 10.216], [0.585, 2.921, 7.384], [4.291, 0.899, 1.939], [2.956, 1.384, 9.666], [5.242, 9.964, 10.459], [8.859, 3.64, 0.925], [6.142, 5.263, 0.059], [6.446, 8.385, 2.011], [3.757, 4.203, 8.325]], "O": [[7.151, 4.644, 1.728], [2.659, 8.195, 5.891], [10.711, 9.323, 6.321], [7.701, 10.23, 6.25], [1.754, 10.688, 9.499], [1.607, 3.4, 2.697], [3.359, 5.117, 6.236], [1.344, 9.432, 1.2], [4.848, 1.009, 10.75], [1.404, 4.847, 8.05], [3.621, 6.234, 8.729], [10.275, 2.046, 0.27], [5.08, 6.913, 4.177], [2.273, 0.138, 6.277], [10.876, 9.346, 3.568], [4.266, 9.782, 1.371], [0.218, 6.535, 5.992], [8.196, 4.989, 10.252], [10.728, 1.06, 7.921], [6.878, 9.977, 0.75], [3.737, 8.648, 9.775], [2.95, 8.13, 3.227], [9.808, 6.179, 8.726], [2.332, 3.564, 10.126], [1.993, 5.826, 3.903], [10.787, 7.69, 10.889], [0.766, 2.91, 5.355], [3.461, 2.065, 4.78], [10.75, 6.934, 2.894], [7.587, 2.057, 0.098], [8.599, 4.804, 6.849], [4.46, 4.532, 3.771], [6.493, 6.989, 9.872], [8.736, 7.538, 5.633], [8.485, 2.416, 2.66], [10.203, 3.529, 8.926], [0.969, 8.123, 8.29], [7.038, 4.566, 4.732], [4.862, 10.438, 5.819], [8.405, 7.725, 1.375], [6.041, 1.204, 3.039], [5.839, 9.308, 3.804], [7.721, 2.971, 8.396], [9.771, 10.416, 1.066], [10.857, 1.267, 3.368], [4.577, 3.012, 1.629], [2.69, 0.005, 3.127], [5.97, 9.379, 8.541], [2.717, 2.42, 7.714], [2.357, 1.437, 0.81], [2.481, 5.536, 1.29], [5.177, 6.769, 1.4], [5.338, 7.324, 6.631], [5.663, 4.195, 7.046], [10.675, 4.807, 0.771], [4.845, 1.223, 8.308], [8.152, 10.6, 3.569], [10.059, 4.341, 3.668], [5.232, 3.771, 9.844], [8.757, 8.699, 8.526], [7.652, 0.411, 8.989], [8.88, 2.28, 5.452], [6.061, 1.765, 5.778]], "Sn": [[3.763, 6.262, 2.743], [5.06, 7.591, 8.628], [4.052, 1.217, 6.481], [10.05, 7.65, 7.326], [6.278, 2.0, 9.551], [0.587, 5.175, 2.512], [10.306, 8.566, 1.698], [2.768, 3.476, 1.07], [7.386, 3.194, 6.369], [4.47, 8.587, 5.14], [6.556, 0.076, 4.726], [5.286, 5.452, 5.547]]}}, "run_times": ["r²SCAN response to a field in our DFT code, 4 runs (98 to 101 atoms): 29 to 31 s each on one H100."]}